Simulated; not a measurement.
{"formula": "ZnGeP2", "space_group": "I-42d", "property": "how the gap and the moments change with volume and pressure", "method": {"name": "a calculation under pressure, starting from the crystal as relaxed in rev-vdW-DF2", "program": "VASP 6.6.1", "run_in": "rev-vdW-DF2", "as_run": ["VASP calculated the response to pressure, in rev-vdW-DF2."], "in_general": "The crystal is held at 2% less and more volume, or 1% if its gap is narrow, with its shape and atoms relaxed, in the ground state's own method and magnetic order. The gap is that method's own, and not a hybrid's. No slope counts where the two sides differ widely, as when another band edge or spin state takes over. Our DFT code or VASP gives each cell's forces, stress, moments and levels. Our DFT code relaxes the atoms, and our own scripts do so for VASP, whose stress they correct for its cutoff. They also choose the cells and take differences."}, "notes": ["These calculations were built for searches that have targets. A number that is said to meet or count for no target, or not to be judged, is one that we don't rely on."], "structure": {"cell": {"a": 5.472, "c": 10.786}, "sites": [["Zn", "4a", 0, 0, 0], ["Ge", "4b", 0, 0, 0.5], ["P", "8d", 0.2527, 0.25, 0.125]], "relaxed_in": "rev-vdW-DF2", "starting_structure": "a measured one from the Crystallography Open Database"}, "values": {"gap's_slope_with_the_logarithm_of_the_volume_in_eV": null, "gap's_slope_with_pressure_in_meV_per_GPa": null, "least_direct_gap's_slope_with_the_logarithm_of_the_volume_in_eV": -6.76, "growth_of_the_moments_for_1%_more_volume_in_%": null, "bulk_modulus_under_hydrostatic_pressure_in_GPa": 77}, "notes_on_the_results": {"notes": ["VASP calculated the response to pressure, in rev-vdW-DF2.", "Under pressure: with 2% less and more volume (steps of 0.02 in ln V), and the shape and atoms relaxed, the pressure changes by +1.61 and −1.48 GPa, which is a bulk modulus of 77.1 GPa. Each 1% of volume changes a by 0.34% and c by 0.32%.", "The rev-vdW-DF2 gap changes by +24 meV when squeezed and by −64 meV when stretched. Those make no single slope, as the bottom of the conduction bands moves to another k-point when squeezed. The squeezed side alone gives a dE/d ln V of −1.20 eV and the stretched side −3.21, and neither counts for a target.", "The least direct gap changes by +131 meV when squeezed and by −139 meV when stretched, so its dE/d ln V is −6.76 eV and its dE/dP is 87.6 meV per GPa."]}, "run_times": {"this_calculation": ["The learned potential PET-OMat, finite-difference Hessian to precondition DFT's relaxation, 5 runs (8 atoms): 7 to 11 s each on 4 vCPUs (AMD EPYC), summing to 42 s.", "VASP, rev-vdW-DF2 relaxation in a fixed cell, 5 runs (8 atoms, 245 k-points): from 53 s (1 step) to 76 s (2 steps) on 16 vCPUs (AMD EPYC), summing to 5.1 min.", "VASP, rev-vdW-DF2 single point with band energies, 3 runs (8 atoms, 75 k-points): from 37 s to 46 s (both of those: bands at 41 k-points) on 16 vCPUs (AMD EPYC), summing to 2.1 min.", "Together these used 2.0 vCPU-hours."]}}